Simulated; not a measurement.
{"formula": "LaBiAl2O6", "space_group": "Imm2", "property": "refractive index and optical absorption", "method": {"name": "r²SCAN with spin–orbit coupling, by independent particles, with the shift that would give HSE06's gap without the coupling, and without excitons, local fields or phonons", "program": "dft", "known_error": "In our tests it missed 15 measured gaps of compounds of Tl, Pb or Bi by 0.4 eV on average, mostly too low, and eight refractive indices were 4% too high."}, "notes": ["Each transition is smeared by 0.1 eV, which limits how well an onset is placed.", "r²SCAN misplaces the f levels of La, so the transitions from or to them are unreliable.", "The remaining notes are on the crystal's structure and ground state.", "With spin–orbit coupling a gap in r²SCAN is usually too narrow, so it needn't be nearer the real one than the gap without."], "structure": {"cell": {"a": 5.377, "b": 7.542, "c": 5.423}, "sites": [["La", "2a", 0, 0, 0], ["Bi", "2b", 0, 0.5, 0.0525], ["Al", "4d", 0, 0.2464, 0.4907], ["O", "2a", 0, 0, 0.4446], ["O", "2b", 0, 0.5, 0.4931], ["O", "8e", 0.2455, 0.273, 0.2273]], "relaxed_in": "r²SCAN", "starting_structure": "a calculated one, made by putting other elements into a structure from the Materials Project or the Crystallography Open Database and relaxing it with the learned potential PET-OMat"}, "values": {"refractive_index_at_long_wavelengths": 2.19, "electronic_permittivity": 4.8, "refractive_index_at_589_nm": 2.26, "refractive_index_at_589_nm_by_polarisation": {"along a": 2.27, "along b": 2.27, "along c": 2.22}, "birefringence_at_long_wavelengths": 0.042, "birefringence_at_589_nm": 0.049, "abbe_number": 26, "onset_of_direct_absorption_at_1_per_μm_eV": 4.49, "onset_above_band_gap_eV": 0.28, "onset_of_direct_absorption_at_10_per_μm_eV": 4.71, "direct_absorption_at_589_nm_per_μm": 0, "efficiency_of_an_ideal_solar_cell_0.5_μm_thick_by_direct_absorption_percent": 0.0}, "ground_state": {"method": "r²SCAN", "program": "dft", "energy_above_hull_meV_per_atom": 34, "magnetic_order": "none"}, "notes_on_the_results": {"notes": ["Every transition is moved up by 0.88 eV, which without the coupling would make the least direct gap 4.92 eV, as in HSE06. The coupling narrows r²SCAN's least direct gap by 0.48 eV, to 3.56 eV, which the shift makes 4.44 eV. It narrows r²SCAN's band gap by 0.49 eV, and the same change turns the 4.70 eV in HSE06 into 4.22 eV.", "Some polarisation reaches 1 per μm at 4.44 eV, and at 4.58 eV all of them do, a spread of 0.14 eV. By axis, it is first reached at 4.44 eV along a, 4.58 eV along b and 4.51 eV along c.", "Up to 11 eV, the mean ε₂, smoothed, has peaks of 5.8 at 5.1 eV, 5.3 at 7.2 eV, 5.2 at 8.3 eV and 5.6 at 9.3 eV.", "Without the coupling, by the same functional and shift, absorption would reach 1 per μm at 5.04 eV, which is 0.34 eV above its band gap of 4.70 eV; the spread between polarisations would be 0.21 eV; the index at 589 nm would be 2.21; the Abbe number would be 31.6; a film's efficiency would be 0.0%.", "The remaining notes are on the crystal's structure and ground state.", "The crystal's relaxation began in space group Cm with 10 atoms in the primitive cell, and ended within 0.03 Å of the higher symmetry of space group Imm2.", "Without spin–orbit coupling, a wide gap in r²SCAN of an oxide of Bi is typically within about 10% of the measured edge of absorption."]}, "run_times": {"this_property": ["r²SCAN single point, 2 runs (10 atoms): 8 s (75 k-points) and 22 s (7×7×7 k-mesh) on 4 vCPUs (AMD EPYC).", "HSE06 single point with band energies (10 atoms, 48 k-points, bands at 6 k-points): 17 s on 16 vCPUs (AMD EPYC).", "r²SCAN+SOC single point with band energies (10 atoms, 75 k-points, with a search for the band edges over many further k-points): 17 s on 16 vCPUs (AMD EPYC).", "r²SCAN+SOC single point with independent-particle optics (10 atoms, 6×6×6 k-mesh, 18×18×18 k-mesh for the optics, 78 empty bands): 11 min on 32 vCPUs (AMD EPYC).", "r²SCAN single point with independent-particle optics (10 atoms, 6×6×6 k-mesh, 18×18×18 k-mesh for the optics, 39 empty bands): 3.3 min on 16 vCPUs (AMD EPYC).", "r²SCAN single point with independent-particle optics (10 atoms, 144 k-points, 39 empty bands): 5.0 min on 4 vCPUs (AMD EPYC).", "Together these used 7.4 vCPU-hours."]}}